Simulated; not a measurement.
{"formula": "VMo2", "space_group": "Cmcm", "property": "orbital make-up of the electronic states", "method": {"name": "r²SCAN, with Löwdin's projections of the states", "program": "our DFT code", "known_error": "In our tests on 61 crystals, our DFT code and VASP agreed within 0.05 eV on a centre and 1 point on a share nine times in ten, but another choice of orbitals often changes a share by 10 to 60% of itself, and typically moves a centre by 0.1 eV, or by 0.3 for an early metal's d and 0.7 for a metal's p."}, "notes": ["Our DFT code projects the states on free atoms' orbitals, made orthogonal by Löwdin's method, and our own script averages over energy, so counts and shares are approximate.", "A shell's centre is the mean energy of the middle 80% of its filled states, over all its element's atoms, and its marks are the means around their 10% and 90% points. Its count includes its share of the bonds, so a formally empty shell has one too.", "Energies are from the Fermi level, and states are counted down to −17 eV. A shell may have gaps between its marks, so its centre is a mean and needn't be a level. Weight in a distant band can pull a mark far out, and the centre too.", "Densities of states are of both spins, and are converged to about 5%, except beside narrow peaks and in dips. Those at the Fermi level are averaged over about 0.1 eV, so beside a steep edge they take in its tail.", "The rest of the states lies in shells that aren't named, such as most elements' outer s, or in no orbital, as between the atoms. Most metals' empty p shells aren't projected on, so their neighbours' counts and shares take in part of that weight."], "caution": "The crystal's structure or ground state is in some doubt; see the notes after the results.", "values": {"filled_shells": {"V 3d": {"electrons_per_atom": 3.8, "centre_eV": -1.76, "lower_mark_eV": -3.7, "upper_mark_eV": -0.5}, "Mo 4d": {"electrons_per_atom": 5.3, "centre_eV": -2.5, "lower_mark_eV": -4.3, "upper_mark_eV": -0.8}}, "states_at_the_fermi_level_per_eV_per_atom": 0.52, "mean_states_per_eV_per_atom_in_ranges_from_the_fermi_level": {"−1.5 to 0 eV": 1.15, "−0.3 to 0 eV": 0.57, "0 to 0.3 eV": 0.49, "0 to 1.5 eV": 0.72}, "shares_at_the_fermi_level_percent": {"Mo 4d": 44, "V 3d": 37, "the rest": 19}, "states_at_the_fermi_level_per_eV_per_atom_of_its_element": {"V 3d": 0.57, "Mo 4d": 0.34}}, "structure": {"cell": {"a": 3.094, "b": 13.121, "c": 4.368}, "sites": [["V", "4c", 0, 0.0814, 0.25], ["Mo", "4c", 0, 0.4179, 0.25], ["Mo", "4c", 0, 0.7507, 0.25]], "relaxed_in": "r²SCAN", "starting_structure": "a calculated one from the Alexandria database"}, "ground_state": {"method": "r²SCAN", "program": "our DFT code", "energy_above_hull_meV_per_atom": 9, "magnetic_order": "none"}, "notes_on_the_results": {"notes": ["Within 1.5 eV of the Fermi level the density of states, per eV and atom and averaged over about 0.1 eV, is highest (1.71) at −1.00 eV. Within 1.5 eV of the Fermi level it is lowest (0.48) at +0.15 eV.", "The remaining notes are on the crystal's structure and ground state.", "The crystal lies 9 meV per atom above another structure of this formula, one from Alexandria in space group I4/mmm."]}, "run_times": {"this_property": ["Our DFT code, r²SCAN single point with density of states (6 atoms, 1,152 k-points, 7,260-point k-mesh for the density of states): 29 s on 16 vCPUs (Intel Xeon)."]}}